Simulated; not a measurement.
{"formula": "Zn4Se3S", "space_group": "P-43m", "property": "point defect", "of": {"defect": "Zn vacancy"}, "method": {"name": "r²SCAN supercell at one k-point, searched from several starting structures in PBEsol, corrected for its size, and set against HSE06's band edges", "program": "VASP 6.6.1, with our DFT code for the band edges and the permittivity, and pydefect 0.10.1 for the correction", "known_error": "This sort of defect wasn't checked systematically, but donors' levels deeper than 0.1 eV were 0.4 eV from measured ones on average, and anion vacancies' 0.6 eV, and localised holes were up to 0.8 eV too deep; formation energies were 0.5 eV off for Schottky and Frenkel pairs, nearly all in halides, and a like calculation of neutral oxygen vacancies was 0.8 eV off."}, "notes": ["At a charge of 0 or above, the vacancy's holes can bond the anions around it in many ways. So further starting structures brought those anions together, or moved one towards the empty site. The most promising new structures, if any, were also relaxed in r²SCAN, and count where it finds them clearly lower. A still lower one isn't ruled out.", "The remaining notes are on the crystal's structure and ground state.", "The gap in r²SCAN is typically 20 to 30% too narrow, by our tests."], "caution": "Some of these results are doubtful; see the notes after them.", "values": {"host_band_gap_eV": 2.58, "stable_charges": [-1, -2], "further_charges_may_be_stable": true, "transition_levels": [{"charges": "-1/-2", "above_valence_band_eV": null, "below_conduction_band_eV": null}], "formation_energy_with_fermi_level_at_valence_band_top_eV": {"+2": 1.77, "-1": null, "-2": 3.67}, "formation_energy_with_fermi_level_in_mid_gap_eV": 1.09, "growth_for_these_energies": {"favours_the_defect": "most", "chemical_potentials_from_elements_at_0_K_eV": {"Zn": -1.7}, "in_equilibrium_with": ["the phases into which the crystal would decompose, in its place", "elemental Se", "solid ZnSe from the Materials Project"]}, "opposite_growth": {"chemical_potentials_from_elements_at_0_K_eV": {"Zn": 0.0}, "in_equilibrium_with": ["the phases into which the crystal would decompose, in its place", "elemental Zn"], "adds_to_formation_energy_eV": 1.7}, "unpaired_electrons": {"-1": 1, "-2": 0}}, "structure": {"cell": {"a": 5.597}, "sites": [["Zn", "4e", 0.2436, 0.2436, 0.2436], ["Se", "3c", 0, 0.5, 0.5], ["S", "1a", 0, 0, 0]], "relaxed_in": "r²SCAN", "starting_structure": "an ordered model of a disordered alloy, made by putting other elements into a structure from the Materials Project or the Crystallography Open Database and relaxing it with the learned potential PET-OMat"}, "ground_state": {"method": "r²SCAN", "program": "our DFT code", "energy_above_hull_meV_per_atom": 7, "magnetic_order": "none"}, "notes_on_the_results": {"notes": ["Charges from +4 to −2 were calculated, in a supercell of 48 atoms whose images lie 9.7 Å apart. There, at one mean-value k-point, away from Γ, VASP relaxed 42 defect structures with PBEsol, and then, with r²SCAN, the best at each charge that the defect held. A relaxation stops, often at its first step in the second functional, once it is predicted to gain under 4 meV more in the first or 8 meV in the second, and that gain is counted. One that runs out of steps may have up to 50 meV left. The size correction (after Kumagai and Oba) uses a static permittivity of 9.3.", "Aligned by the mean electrostatic potential, HSE06's valence-band top lies 0.36 eV below r²SCAN's, and its conduction-band bottom 0.21 eV above r²SCAN's, whose gap is 2.01 eV with the supercell's settings. Unless it is said below, a deep level stays put while those edges move, so its depth changes by that edge's shift.", "With r²SCAN, VASP also ran the states that are stable or nearly so in a larger supercell, of 96 atoms whose images lie 13.7 Å apart, but at a charge of −1, a carrier that was held in the first cell didn't stay localised there. So they all keep the first cell's energies, of which that state's is less sure than usual.", "The charges' crossing (+2/−2) lies 0.47 eV above the valence-band top.", "At a charge of −2, its nearest S (at first 2.36 Å away) moves by under 0.05 Å on average, and its 3 nearest Se (at first 2.45 Å away) move about 0.15 Å inwards. At a charge of +2, one Se atom nearby moves 2.9 Å, into the empty site, and then has 2 Se at 2.53 Å and 1 S at 2.54 Å. At a charge of −1 the defect has the localised hole. 61% of its orbital is on one Se, with 6% on another Se nearby. The first Se's 3 bonds to Zn, of 2.39 Å, lengthen by 0.08 Å. The Se moves 0.29 Å relative to those neighbours.", "At a charge of 0 it or the atoms near it can rearrange, but the best such structure that was found misses being stable by 0.08 eV where it comes nearest: its nearest S (at first 2.36 Å away) moves by under 0.05 Å on average, and its 3 nearest Se (at first 2.45 Å away) move by 0.1 to 0.5 Å inwards, and two Se have formed a bond of 2.43 Å.", "These energies put the crystal 7 meV per atom above its competing phases of other formulas, which is within the functional's error, so it is taken as level with them, which narrows the chemical potentials' range or fixes them.", "The following capture's numbers are only for information, and aren't settled, since the energy of one of its two charges isn't. At a charge of −1 the defect can capture an electron from the conduction-band bottom, which frees 1.52 eV. The atoms then move, by 4.0 amu^½ Å in mass-weighted distance, and give 0.44 eV to phonons, so the emission peaks at 1.08 eV. Of that relaxation, 0.13 eV is the correction for the cell's size, mostly for the ions' polarisation beyond it. The motion and its forces are only those within the cell. By the forces that set off that motion, the phonons' mean energy is 19 meV, and so the Huang–Rhys factor is 23. That makes the band 0.22 eV wide at half its height in the cold, and 0.36 eV at 300 K. The two states' parabolas cross 0.66 eV up, which is the classical barrier to capture without light. Any error in HSE06's gap passes into these energies.", "At a charge of −1 the hole was trapped only in the first supercell, so it may be shallow, and that charge's energy and levels aren't settled. Whether a charge more positive than −1 is stable isn't known, since that turns on an energy that this method can't give.", "These numbers aren't settled, and are only for information. With the Fermi level at the valence-band top, the formation energy came out at 2.74 eV at a charge of +4, 2.02 eV at +3, 2.41 eV at 0 and 2.61 eV at −1. A localised carrier's energy is from an orbital of the distorted cell without it, and moves with its band edge from r²SCAN to HSE06. Counted from the valence-band top, the runs put the level (+2/−1) at 0.28 eV and the level (−1/−2) at 1.07 eV.", "With the Fermi level less than 0.75 eV below the conduction-band bottom its energy is below zero, so it would form until it had pushed the Fermi level back.", "At a charge of +2 it has in effect become Se on Zn's site beside a vacancy of Se. No barrier to that change was calculated, so a plain vacancy may persist, with other levels. Only the nearest neighbours are listed, so longer bonds may be left out. HSE06 often makes so wide a gap too narrow, by a few tenths of an eV or, in the widest, by over 2 eV, so levels may lie further from one edge or both than is given, and one just inside the true gap may be missed. The edges' error also passes into the formation energies of charged states, and of those with a shallow or localised carrier."]}, "run_times": {"this_property": ["Our DFT code, r²SCAN single point (8 atoms, 54 k-points): 5 s on 4 vCPUs (AMD EPYC).", "Our DFT code, HSE06 single point (8 atoms, 54 k-points): 9 s on 16 vCPUs (AMD EPYC).", "Our DFT code, r²SCAN single point with band energies (8 atoms, 108 k-points, bands at 4 k-points): 7 s on 4 vCPUs (AMD EPYC).", "Our DFT code, r²SCAN DFPT Γ-point phonons, permittivity and Born charges with their ground state (8 atoms, 5×5×5 k-mesh, further k-points of its own for the field's response): 20 s on 16 vCPUs (AMD EPYC).", "pydefect, finite-size charge corrections, 55 runs: 2 to 4 s each on 4 vCPUs, summing to 2.2 min.", "Its runs, timed or not, include those on the perfect crystal, and any on an element, but not those behind its hull of competing phases."]}}